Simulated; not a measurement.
{"formula": "Ca2La2MgTi3O12", "space_group": "P2_1/c", "property": "band gap", "method": {"name": "HSE06, without phonons or spin–orbit coupling, but for the values that name the coupling", "program": "dft", "known_error": "In our tests on 25 oxides of early transition metals to which it gave 2 to 4 eV, HSE06 missed the measured gap, mostly an edge of absorption, by 0.4 eV on average, and was usually too wide."}, "values": {"band_gap_eV": 3.51, "gap_type": "direct", "valence_top_at": "Γ", "conduction_bottom_at": "Γ", "least_direct_gap_eV": 3.51, "band_gap_with_spin_orbit_eV": 3.5}, "structure": {"cell": {"a": 15.545, "b": 5.456, "c": 5.51, "beta": 90.12}, "sites": [["Ca", "4e", 0.379, 0.007, 0.5423], ["La", "4e", 0.1189, 0.5097, 0.9731], ["Mg", "2a", 0, 0, 0], ["Ti", "2b", 0.5, 0, 0], ["Ti", "4e", 0.2565, 0.0019, 1.0089], ["O", "4e", 0.0172, 0.7063, 0.2061], ["O", "4e", 0.1357, 0.0672, 0.0083], ["O", "4e", 0.2364, 0.718, 0.2147], ["O", "4e", 0.2768, 0.215, 0.2823], ["O", "4e", 0.3786, 0.5797, 0.4787], ["O", "4e", 0.4799, 0.2124, 0.2876]], "relaxed_in": "r²SCAN", "starting_structure": "a calculated one from the Alexandria database"}, "ground_state": {"method": "r²SCAN", "program": "dft", "energy_above_hull_meV_per_atom": 23, "band_gap_eV": 2.4, "magnetic_order": "none"}, "notes_on_the_results": {"notes": ["The gap with spin–orbit coupling is HSE06's, less the 0.01 eV that the coupling takes from the gap in r²SCAN on this structure.", "The remaining notes are on the crystal's structure and ground state.", "Another structure of this formula, one from the Materials Project in space group P1, lies 9 meV per atom below the crystal."]}, "run_times": {"this_property": ["HSE06 single point with band energies (40 atoms, 18 k-points, bands at 6 k-points): 35 s on 16 vCPUs (AMD EPYC).", "r²SCAN+SOC single point with band energies (40 atoms, 18 k-points, with a search for the band edges over many further k-points): 37 s on 16 vCPUs (AMD EPYC).", "Together these used 19 vCPU-minutes.", "Of these, the runs added for a study of the band edges with spin–orbit coupling (methods run: r²SCAN+SOC) used 9.9 vCPU-minutes.", "A calculation may also rest on runs that weren't added for it."]}}